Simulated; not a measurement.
{"formula": "VAs", "space_group": "Cmcm", "property": "electric field gradients and quadrupole couplings", "method": {"name": "r²SCAN", "program": "dft", "known_error": "In our tests on 74 crystals, none a known magnet or with a U, 83 quadrupole couplings lay typically 10% from the measured ones, but small ones can be far off, and in four salts with nearly degenerate d orbitals Fe's Mössbauer splittings were mostly 1.6 to 3 times too large."}, "notes": ["The gradients are for atoms at rest. Vzz is the tensor's principal value of largest size. A coupling is the size of eQVzz/h, for the isotope's tabulated quadrupole moment Q (Stone, IAEA, INDC(NDS)-0833, 2021). A site's number counts its element's sites in the structure's order.", "The gradients are those of the magnetic state, whose order, uneven filling of the orbitals or slight distortion can give a site a gradient or an asymmetry that the structure's symmetry forbids. Where it makes a site's atoms differ, the largest is given. An NQR line leaves out the hyperfine field of that order, which would split it.", "The remaining notes are on the crystal's structure and ground state.", "r²SCAN can give a metal moments that are too large, or that the real one lacks, and can choose the wrong order."], "caution": "Some of these results are doubtful; see the notes after them.", "values": {"sites": {"V1": {"Vzz_1e21_V_per_m2": 1.35, "asymmetry": 0.95, "isotope": "51V", "quadrupole_coupling_size_MHz": 1.7, "highest_NQR_line_MHz": 0.329}, "V2": {"Vzz_1e21_V_per_m2": 1.95, "asymmetry": 0.5, "isotope": "51V", "quadrupole_coupling_size_MHz": 2.45, "highest_NQR_line_MHz": 0.511}, "As1": {"Vzz_1e21_V_per_m2": 2.62, "asymmetry": 0.0, "Vzz_axis": "along c", "isotope": "75As", "quadrupole_coupling_size_MHz": 19.7, "highest_NQR_line_MHz": 9.85}, "As2": {"Vzz_1e21_V_per_m2": -10.8, "asymmetry": 0.55, "Vzz_axis": "at 13° to its shortest bond (to V)", "isotope": "75As", "quadrupole_coupling_size_MHz": 80.9, "highest_NQR_line_MHz": 42.4}}}, "structure": {"cell": {"a": 3.324, "b": 8.936, "c": 11.975}, "sites": [["V", "4c", 0, 0.1228, 0.25], ["V", "8f", 0, 0.4282, 0.1091], ["As", "4c", 0, 0.8327, 0.25], ["As", "8f", 0, 0.1416, 0.0466]], "relaxed_in": "r²SCAN", "starting_structure": "a calculated one from the Alexandria database"}, "ground_state": {"method": "r²SCAN", "program": "dft", "energy_above_hull_meV_per_atom": 128, "magnetic_order": "antiferromagnetic"}, "notes_on_the_results": {"notes": ["By Löwdin's projections, As1's p orbital along the axis of Vzz holds 1.25 electrons, and the two across it 1.30 each on average; As2's p orbital along the axis of Vzz holds 1.29 electrons, and the two across it 1.16 each on average. These counts move charge from anions to cations, so they compare only between sites with like neighbours, and to about 0.03 electron. In our tests an imbalance of under 0.2 electron followed the gradient poorly.", "At V1 and V2, a coarser mesh of k-points may change the gradient by up to a quarter, or by 0.04 × 10²¹ V/m² where it is small.", "Where the asymmetry is near 1, Vzz's sign and axis say little.", "The remaining notes are on the crystal's structure and ground state.", "The crystal lies 128 meV per atom above another structure of this formula, one from the Materials Project in space group Cmcm too but 10% larger in volume."]}, "run_times": {"this_property": ["r²SCAN single point with electric field gradients, 2 runs (12 atoms, spin-polarised): 2.4 min (480 k-points) and 6.4 min (1,200 k-points) on 16 vCPUs (Intel Xeon).", "r²SCAN single point (12 atoms, 480 k-points, spin-polarised): 2.8 min on 16 vCPUs (Intel Xeon).", "Together these used 3.1 vCPU-hours."]}}